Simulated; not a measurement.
{"material": "amorphous Si₅₆C₃₁H₇O₆ at 2.171 g/cm³", "family": "covalent amorphous films", "design": {"base": "Si", "second": "H", "second_percent": 7, "third": "C", "third_percent": 31, "fourth": "O", "fourth_percent": 6, "packing": 88}, "nominal_atomic_percent": {"C": 31.0, "H": 7.0, "O": 6.0, "Si": 56.0}, "method": "One cell of this glass, which learned potentials quenched from the melt and DFT then relaxed. One cell's values scatter about the glass's. Springs hindered gas molecules from forming while it was hot, and O from bonding to C or H. The density is an input. So fast a quench leaves far more dangling bonds than a real film has, and the composition may really crystallise or unmix. VASP then calculated the cells in r²SCAN+rVV10 at one k-point, without spin. A cell counts as relaxed if no force is over 0.15 eV/Å. A learned potential proposes how the ions follow a strain or a field, and directions in which it slides are pinned. That can leave one cell's modulus a fifth too high. The moduli are Voigt's averages, an upper bound. Neighbours are counted within 0.4 Å of the sum of their covalent radii but not across four-membered rings, and their means are over the atoms other than hydrogen. The mean bond length averages each kind of bond's median, and leaves out bonds to hydrogen. The formation energy is from the elements' crystals and molecules, whose runs had their own cutoff and k-meshes, with no correction. The electrons' responses are plain r²SCAN's. The spectrum is of independent electrons on a finer mesh, with the empty bands raised by HSE06's shift. The index is at 633 nm, from ε∞ in a finite field, with that spectrum's dispersion. A defect's absorption can pull a cell's index below √ε∞.", "check_against_measurements": {"summary": "Against measurements on deposited films, at their measured densities, this method's mean error, and its root-mean-square error in a change, were: Young's modulus 15% high and 31% (9 cases, and 4 with no value); index 31% high and 76% (10 cases, and 7 with no value); dielectric constant κ 4% low and 23% (13 cases, and 1 with no value). Over amorphous materials of all sorts, they were 1% high and 2% for 50 bond lengths, and 1% high and 13% for 53 coordination numbers. The index did no better than predicting no change. No formation energy or thermal conductivity was compared.", "properties": {"Young's modulus": {"bar": "missed, with an error in a change of 31%, against a bar of 22% and 143% for predicting no change", "least_change_taken_as_resolved": "37%"}, "dielectric constant κ": {"bar": "missed, with an error in a change of 23%, against a bar of 15% and 40% for predicting no change", "least_change_taken_as_resolved": "27%"}, "mean bond length": {"bar": "missed, with an error in a change of 2.7% among films, against a bar of 2% and 22% for predicting no change", "least_change_taken_as_resolved": "4%"}, "mean coordination number": {"bar": "missed, with an error in a change of 13% (15% among films), against a bar of 10% and 69% for predicting no change", "least_change_taken_as_resolved": "17%"}}, "failed": {"refractive index": "an error in a change of 76%, against a bar of 3.5% and 18% for predicting no change"}}, "atoms_in_the_cell": {"C": 33, "H": 8, "O": 6, "Si": 60}, "density_g_per_cm3": 2.171, "youngs_modulus_gpa": 106.054, "mean_coordination": 3.697, "mean_bond_length_angstrom": 1.989, "formation_energy_ev_per_atom": 0.017, "pressure_gpa": -3.856, "bulk_modulus_gpa": 53.839, "shear_modulus_gpa": 45.257, "hse06_gap_between_levels_at_gamma_ev": 0.406, "failures": ["It gave no response to a field. Its gap in r²SCAN is under 0.25 eV, which is too narrow for a finite field."], "structure_from_the_learned_potential": {"cubic_cell_side_angstrom": 11.868, "positions_angstrom": {"C": [[7.539, 9.857, 11.815], [1.612, 2.129, 6.942], [10.142, 7.928, 11.589], [6.182, 5.987, 3.221], [4.419, 7.725, 5.265], [3.671, 7.844, 8.243], [9.179, 5.102, 11.041], [11.2, 6.42, 9.206], [11.781, 5.016, 0.033], [2.205, 6.359, 10.311], [0.915, 3.679, 9.424], [10.119, 3.673, 8.468], [7.435, 3.18, 10.048], [0.831, 3.015, 4.118], [3.278, 4.894, 4.683], [2.327, 9.721, 6.505], [8.531, 6.216, 1.886], [8.724, 1.194, 7.795], [9.066, 8.882, 9.079], [5.949, 5.333, 6.158], [8.25, 5.952, 8.368], [6.608, 7.882, 7.645], [3.245, 2.816, 2.792], [5.931, 2.883, 7.46], [3.216, 4.78, 7.727], [10.325, 7.693, 6.595], [10.263, 6.064, 4.413], [4.012, 0.372, 6.907], [8.432, 3.587, 5.784], [1.554, 7.125, 5.929], [5.374, 5.475, 9.34], [0.38, 4.832, 6.552], [7.196, 7.372, 10.88]], "H": [[4.839, 3.382, 11.153], [2.465, 4.0, 11.727], [4.818, 11.022, 4.538], [2.289, 8.915, 3.82], [10.704, 1.851, 2.546], [9.134, 0.162, 5.264], [6.771, 10.34, 8.833], [5.434, 9.999, 6.614]], "O": [[6.673, 0.282, 5.928], [6.419, 5.084, 0.214], [8.222, 10.271, 6.787], [3.561, 2.249, 8.983], [5.957, 0.871, 9.043], [10.829, 2.282, 6.119]], "Si": [[6.635, 3.586, 5.875], [7.545, 7.458, 3.028], [4.773, 1.556, 8.098], [5.176, 5.668, 1.655], [2.237, 5.404, 6.225], [4.804, 3.311, 2.032], [1.908, 8.177, 7.503], [7.613, 9.405, 8.059], [3.918, 9.206, 9.608], [6.77, 6.742, 9.189], [11.081, 3.176, 3.126], [2.328, 3.181, 8.327], [9.359, 4.309, 4.374], [1.446, 4.715, 10.912], [8.719, 4.467, 9.371], [8.113, 9.728, 1.808], [5.258, 11.324, 5.913], [10.404, 8.681, 1.429], [7.682, 4.781, 2.866], [10.349, 6.517, 2.582], [8.225, 0.009, 6.412], [5.111, 4.574, 7.669], [2.968, 7.795, 11.252], [7.9, 6.022, 0.118], [4.928, 6.073, 4.735], [7.032, 2.54, 1.912], [11.593, 6.452, 5.766], [4.356, 7.856, 1.221], [11.164, 9.305, 6.98], [4.934, 8.013, 6.921], [10.639, 6.231, 11.007], [10.282, 3.695, 11.686], [3.577, 6.136, 9.028], [9.485, 2.732, 6.97], [11.631, 9.071, 11.105], [2.735, 8.404, 5.135], [8.577, 8.61, 10.831], [0.378, 3.088, 5.904], [6.999, 0.059, 2.363], [0.83, 7.506, 9.531], [10.427, 0.563, 8.731], [10.536, 10.075, 9.133], [2.827, 10.986, 7.773], [8.991, 7.193, 5.197], [11.629, 4.778, 8.332], [7.151, 1.984, 8.648], [4.213, 3.201, 4.559], [8.105, 2.21, 11.638], [7.425, 6.363, 6.712], [9.713, 7.217, 8.332], [2.061, 4.235, 3.31], [5.944, 8.696, 11.438], [11.132, 2.655, 9.727], [2.995, 1.53, 5.848], [0.767, 10.664, 5.842], [2.063, 1.614, 3.675], [0.765, 0.474, 7.511], [5.937, 4.222, 10.625], [7.466, 11.752, 0.175], [0.121, 4.993, 1.874]]}}, "structure_relaxed_by_dft": {"cubic_cell_side_angstrom": 11.868, "positions_angstrom": {"C": [[7.537, 9.899, 11.799], [1.593, 2.139, 6.958], [10.187, 7.962, 11.596], [6.158, 5.973, 3.195], [4.415, 7.765, 5.269], [3.694, 7.852, 8.239], [9.182, 5.121, 11.026], [11.212, 6.428, 9.212], [11.772, 4.99, 0.04], [2.224, 6.34, 10.33], [0.914, 3.672, 9.428], [10.126, 3.669, 8.454], [7.468, 3.185, 10.052], [0.862, 2.994, 4.133], [3.308, 4.893, 4.734], [2.119, 9.706, 6.508], [8.537, 6.225, 1.892], [8.721, 1.186, 7.806], [9.106, 8.898, 9.083], [5.95, 5.337, 6.17], [8.274, 5.965, 8.367], [6.644, 7.902, 7.627], [3.36, 2.881, 2.898], [5.912, 2.858, 7.473], [3.225, 4.761, 7.756], [10.351, 7.72, 6.586], [10.276, 6.051, 4.42], [3.943, 0.324, 6.961], [8.404, 3.558, 5.762], [1.565, 7.095, 5.948], [5.405, 5.496, 9.33], [0.379, 4.83, 6.563], [7.22, 7.391, 10.889]], "H": [[4.854, 3.381, 11.111], [2.472, 3.954, 11.736], [4.814, 10.864, 4.651], [2.247, 8.861, 3.805], [10.708, 1.899, 2.464], [9.051, 0.22, 5.215], [6.828, 10.393, 8.727], [5.325, 9.938, 6.798]], "O": [[6.636, 0.155, 6.038], [6.426, 5.099, 0.21], [8.387, 10.248, 6.759], [3.54, 2.235, 9.006], [5.938, 0.865, 9.085], [10.821, 2.286, 6.106]], "Si": [[6.576, 3.555, 5.82], [7.529, 7.44, 3.048], [4.749, 1.531, 8.121], [5.176, 5.637, 1.594], [2.247, 5.378, 6.254], [4.666, 3.289, 1.733], [1.925, 8.135, 7.533], [7.68, 9.405, 8.023], [3.906, 9.249, 9.604], [6.799, 6.766, 9.187], [11.116, 3.169, 3.139], [2.323, 3.17, 8.338], [9.363, 4.282, 4.374], [1.455, 4.685, 10.917], [8.739, 4.475, 9.356], [8.068, 9.724, 1.804], [5.196, 11.254, 6.023], [10.364, 8.661, 1.47], [7.686, 4.768, 2.858], [10.361, 6.507, 2.592], [8.228, 0.001, 6.419], [5.125, 4.563, 7.672], [3.047, 7.759, 11.24], [7.923, 6.039, 0.12], [4.915, 6.084, 4.759], [6.969, 2.583, 1.897], [11.611, 6.45, 5.772], [4.389, 7.852, 1.182], [11.092, 9.432, 6.854], [4.966, 8.058, 6.92], [10.647, 6.238, 11.014], [10.262, 3.689, 11.634], [3.602, 6.12, 9.026], [9.469, 2.73, 6.956], [11.686, 9.099, 11.102], [2.694, 8.391, 5.141], [8.601, 8.632, 10.832], [0.384, 3.085, 5.908], [6.871, 0.103, 2.365], [0.855, 7.496, 9.541], [10.414, 0.573, 8.745], [10.605, 10.077, 9.138], [2.668, 10.994, 7.785], [8.998, 7.174, 5.198], [11.635, 4.772, 8.332], [7.136, 1.976, 8.661], [4.251, 3.182, 4.676], [8.139, 2.267, 11.683], [7.43, 6.342, 6.714], [9.737, 7.233, 8.332], [2.104, 4.245, 3.374], [5.946, 8.711, 11.404], [11.14, 2.642, 9.715], [2.995, 1.551, 5.863], [0.666, 10.78, 5.583], [2.111, 1.586, 3.643], [0.676, 0.496, 7.429], [5.955, 4.226, 10.588], [7.522, 11.787, 0.228], [0.132, 4.989, 1.894]]}}, "run_times": ["melt and quenches on learned NEPs in LAMMPS, and an anneal on PET-MAD-S 1.6, 6 runs (103 to 107 atoms): 2,704 to 3,799 s each on 4 vCPUs (AMD EPYC, Intel Xeon).", "r²SCAN+rVV10 relaxation in VASP, 5 runs (103 to 107 atoms): 485 to 1,060 s each on 16 vCPUs (AMD EPYC, Intel Xeon).", "r²SCAN response to a field in VASP, with no result: 58 s on 16 vCPUs (Intel Xeon).", "r²SCAN+rVV10 elastic constants in VASP, 5 runs (103 to 107 atoms): 979 to 2,693 s each on 16 vCPUs (AMD EPYC, Intel Xeon).", "HSE06 levels in VASP, 3 runs (103 to 107 atoms): 95 to 162 s each on 16 vCPUs (AMD EPYC, Intel Xeon).", "r²SCAN optical spectrum in VASP, 3 runs (103 to 107 atoms): 404 to 622 s each on 16 vCPUs (AMD EPYC, Intel Xeon).", "r²SCAN response to a field in VASP, 2 runs (103 to 107 atoms): 1,191 to 3,506 s each on 16 vCPUs (AMD EPYC, Intel Xeon).", "r²SCAN response to a field in VASP (again, by damped steps, as the Born charges had missed their sum rule), 2 runs (103 to 107 atoms): 4,467 to 5,349 s each on 16 vCPUs (AMD EPYC, Intel Xeon).", "r²SCAN+rVV10 force constants in VASP, 2 runs (103 to 107 atoms): 670 to 1,024 s each on 16 vCPUs (AMD EPYC, Intel Xeon)."]}